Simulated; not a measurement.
{"formula": "Na3Sr(O2)4", "space_group": "Fmmm", "property": "magnetocrystalline anisotropy and orbital moments", "method": {"name": "r²SCAN with spin–orbit coupling, by second variation with a local stand-in for r²SCAN's exchange–correlation kernel in the spins' response", "program": "dft", "known_error": "On 20 ferromagnetic metals in our tests, given their measured structures and orders, it had the measured easy direction for 15 and the anisotropy constant within a factor of two for 10, but another order can reverse its sign."}, "notes": ["These values belong to the calculated collinear order, which may well not be the real one, and another order would have others.", "The finest k-mesh has 1,960 points, with 96 empty bands and a smearing of 0.1 eV.", "An element's sites are numbered as they come in the structure.", "The remaining notes are on the crystal's structure and ground state.", "r²SCAN can give a metal moments that are too large, or that the real one lacks, and can choose the wrong order."], "caution": "The crystal's structure or ground state is in some doubt; see the notes after the results.", "values": {"anisotropy_constant_MJ_per_m3": null}, "structure": {"cell": {"a": 7.977, "b": 8.421, "c": 9.552}, "sites": [["Na", "4a", 0, 0, 0], ["Na", "8f", 0.25, 0.25, 0.25], ["Sr", "4b", 0, 0, 0.5], ["O", "16m", 0, 0.081, 0.2454], ["O", "16o", 0.2401, 0.1687, 0]], "relaxed_in": "r²SCAN", "starting_structure": "a calculated one from the Alexandria database"}, "ground_state": {"method": "r²SCAN", "program": "dft", "energy_above_hull_meV_per_atom": 46, "magnetic_order": "ferromagnetic"}, "notes_on_the_results": {"notes": ["None of the figures below is given as a value, since it is an oxide or a halide that comes out as a metal, which is often false and then spoils the anisotropy.", "Spin–orbit coupling is added to the collinear state by second variation. In r²SCAN the spin moments within atomic spheres are O1 0.27, O2 0.24 μB. The net spin moment gives μ₀M = 0.22 T.", "The easiest direction comes out as b. Spins along c cost 0.0108 meV per magnetic atom more, and along a, the hardest, 0.0152. The barrier between the first two is K = 0.086 MJ/m³, to within about 0.003 from the k-points and their smearing.", "Orbital moments within atomic spheres, in second variation, with the spins along b and then along c, and positive where parallel to the atom's spin: O1 0.007 and 0.001; O2 0.010 and 0.000 μB.", "The remaining notes are on the crystal's structure and ground state.", "The crystal's O₂ or O₃ groups have unpaired electrons, which r²SCAN spreads into a band. The superoxides of K, Rb and Cs are really insulators (Kováčik et al., 2012, arXiv:1206.1423), and this crystal may well be one too."]}, "run_times": {"this_property": ["r²SCAN single point with force-theorem magnetic anisotropy, 2 runs (12 atoms, 245 k-points, spin-polarised): 21 s and 93 s (1,960-point k-mesh for the non-self-consistent bands) on 16 vCPUs (Intel Xeon).", "pymatgen, Ewald sums of magnetic dipoles: 1 s on 4 vCPUs (AMD EPYC).", "Together these used 30 vCPU-minutes."]}}